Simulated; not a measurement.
{"formula": "KTaVO5", "space_group": "C2/c", "property": "refractive index and optical absorption", "method": {"name": "r²SCAN+U by independent particles, moved to HSE06's gap, without excitons, local fields, phonons or spin–orbit coupling", "program": "dft", "known_error": "We have no test on magnets, and in our tests on 54 other crystals with direct gaps over 1.2 eV, it missed the refractive index measured below the gap by 3% on average."}, "notes": ["HSE06 can hold up moments and open a false gap in a compound that is really a metal, as many with one d electron or a mixed valence are.", "The onsets share the error of HSE06's gap. In our tests on seven magnetic oxides of Ti or V, HSE06's gap was 0.9 to 2.2 eV wider than the measured one.", "The remaining notes are on the crystal's structure and ground state.", "r²SCAN+U can choose the wrong magnetic order, or give one to a crystal that really has none.", "A U can give moments to a compound with one d electron that really has none, as it does the metal SrVO₃, and VO₂, whose ions really pair."], "caution": "Some of these results are doubtful; see the notes after them.", "structure": {"cell": {"a": 6.99, "b": 9.425, "c": 7.494, "beta": 114.16}, "sites": [["K", "4e", 0, 0.3277, 0.25], ["Ta", "4a", 0, 0, 0], ["V", "4e", 0, 0.6841, 0.25], ["O", "4e", 0, 0.0561, 0.25], ["O", "8f", 0.0804, 0.1962, 0.6071], ["O", "8f", 0.2, 0.4343, 0.904]], "relaxed_in": "r²SCAN+U (U = 1 eV on V)", "starting_structure": "a calculated one from the Alexandria database"}, "values": {"refractive_index_at_long_wavelengths": 2.06, "electronic_permittivity": 4.26, "refractive_index_at_589_nm": 2.2, "refractive_index_at_589_nm_by_polarisation": {"at 26° from a": 2.09, "along b": 2.2, "at 50° from c": 2.3}, "birefringence_at_long_wavelengths": 0.096, "birefringence_at_589_nm": 0.207, "abbe_number": null, "onset_of_direct_absorption_at_1_per_μm_eV": 2.38, "onset_above_band_gap_eV": 0.12, "onset_of_direct_absorption_at_10_per_μm_eV": 2.56, "direct_absorption_at_589_nm_per_μm": 0, "efficiency_of_an_ideal_solar_cell_0.5_μm_thick_by_direct_absorption_percent": 13.4}, "ground_state": {"method": "r²SCAN+U", "program": "dft", "energy_above_hull_meV_per_atom": 67, "magnetic_order": "antiferromagnetic"}, "notes_on_the_results": {"notes": ["Every transition is moved up by 1.46 eV, which makes the least direct gap 2.38 eV, as in HSE06. The band gap in HSE06 is 2.26 eV, and without phonons nothing is absorbed between the two.", "The transition across r²SCAN+U's least direct gap is weak: its Kane energy 2|p|²/m is 0.02 eV, as a mean over polarisations. Several states lie at each end, and the Kane energy is summed over those at one end. No transition at that point up to 3.0 eV higher has a mean Kane energy of 1 eV.", "The polarisations' onsets lie close together: their spread, from where one reaches 1 per μm to where all do, is 0.07 eV.", "Up to 9 eV, the mean ε₂, smoothed by 0.1 eV, has peaks of 1.1 at 2.5 eV, 1.3 at 3.2 eV, 5.3 at 6.2 eV and 4.9 at 8.2 eV.", "The mean index rises by 0.0790 from 656 to 486 nm, for an Abbe number of 15.2, which doesn't count, since the crystal absorbs at or near those wavelengths.", "Sunlight (AM1.5G) offers 9.5 mA/cm² above the band gap of 2.26 eV, of which a film 500 nm thick on a mirror, with no reflection at its front, absorbs 7.4 by direct transitions. With only the radiative loss of a perfect absorber with that gap, a film's efficiency would be 13.4%. That is as uncertain as the absorption near the edge.", "The shift exceeds the gap that it corrects, so the strength of the absorption near the edge is uncertain. Where that absorption is strong, the index is uncertain too, even at long wavelengths. In a magnet one shift for all transitions is crude, and those within an ion's own shell, which colour many such crystals, are missing."]}, "run_times": {"this_property": ["HSE06 single point with band energies (32 atoms, 20 k-points, bands at 10 k-points, spin-polarised): 4.3 min on 16 vCPUs (Intel Xeon).", "r²SCAN+U single point with independent-particle optics (32 atoms, 90 k-points, 266 bands, k·p interpolation between the k-points, spin-polarised): 2.0 min on 16 vCPUs (AMD EPYC).", "r²SCAN+U single point with independent-particle optics (32 atoms, 90 k-points, 1 k-point for the optics, 81 empty bands, spin-polarised): 72 s on 16 vCPUs (Intel Xeon).", "Together these used 2.0 vCPU-hours."]}}